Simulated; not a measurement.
{"formula": "MnSn3(PO4)4", "space_group": "Pm", "property": "relaxed structure and formation energy", "method": {"name": "r²SCAN+U (U = 1.7 eV on Mn)", "program": "dft", "known_error": "On oxides and halides with a U in our tests, it missed measured formation enthalpies by 0.03 eV per atom and volumes by 1% on average. Its competing phases and elements may have used any of our builds. Put on one zero, their energies agreed within 0.13 meV per atom in nine of ten, but about one magnetic run in fifty ended in another state."}, "notes": ["A learned potential took the relaxation's first steps, and DFT finished it. No distortion of lower symmetry was looked for, except any that an order of spins or orbitals brings, so the crystal may be unstable against one.", "The values with spin–orbit coupling rest on a further run, with no atom moved and the spins started along c. All the others leave it out.", "The hull is built from a list of measured and predicted phases of these elements, in the same method. Most of those were relaxed by a learned potential and then loosely by DFT, which in a few left the potential's cell as it was.", "The energies of the metals with a U, and of O₂, F₂ and Cl₂, each have a shift that is fitted to measured formation enthalpies.", "A label such as Sn1 counts that element's sites, in the structure's order.", "The formation energy is relative to Mn's fitted energy, grey Sn, black P (measured enthalpies usually start from red P or else from white P, which lies higher) and O₂'s fitted energy.", "Our list of phases has no other structure of this formula, so none was compared.", "Its gap is called direct or indirect in the zone of the magnetic cell, which is twice as large as the crystal's primitive cell and folds its bands.", "In our tests on oxides of divalent Mn or Ni, the gap in r²SCAN with a U was mostly too narrow, by up to 1.8 eV.", "r²SCAN+U can choose the wrong magnetic order, or give one to a crystal that really has none."], "values": {"formation_energy_eV_per_atom": -2.192, "energy_above_hull_meV_per_atom": 100, "band_gap_eV": 1.4, "gap_is_direct": false, "least_direct_gap_eV": 1.41, "density_g_per_cm3": 4.19, "volume_Å3_per_atom": 13.05, "magnetic_order": "antiferromagnetic", "kind_of_order_is_decided_in_this_method": true, "net_moment_μB_per_formula_unit": 0.0, "formation_energy_with_spin_orbit_eV_per_atom": -2.188, "band_gap_with_spin_orbit_eV": 1.4, "dimensions_of_bonding": 3, "is_polar": true, "nearest_neighbours_Å": {"P–O": 1.48, "Sn–O": 2.01, "Mn–O": 2.1}, "neighbours": {"Mn": "6 O at 2.10 to 2.38 Å", "Sn1 and Sn2": "6 O at 2.01 to 2.15 Å", "Sn3": "6 O at 2.30 to 2.57 Å [SnO₆ octahedron, uneven bonds, angles 57 to 104°]", "P1, P2, P3 and P4": "4 O at 1.48 to 1.58 Å", "O1, O3, O6 and O8": "1 P at 1.54 to 1.55 Å and 1 Sn at 2.01 to 2.04 Å (P–O–Sn 123 to 168°)", "O2 and O4": "1 P at 1.49 to 1.50 Å and 1 Mn at 2.10 to 2.15 Å (P–O–Mn 132 to 154°)", "O5 and O7": "1 P at 1.48 to 1.50 Å and 1 Sn at 2.30 to 2.34 Å (P–O–Sn 124 to 134°)", "O9 and O12": "1 P at 1.57 to 1.58 Å, 1 Sn at 2.10 to 2.15 Å and 1 Mn at 2.19 to 2.38 Å", "O10": "1 P at 1.57 Å and 2 Sn at 2.06 and 2.57 Å", "O11": "1 P at 1.58 Å and 2 Sn at 2.14 and 2.38 Å"}, "shortest_distances_of_other_pairs_Å": {"Mn–Sn": 3.98, "Sn–Sn": 3.99}, "lowest_mixture_of_other_formulas": [{"formula": "SnPO4", "space_group": "P2_1/c", "share_of_atoms": 0.375, "formation_energy_eV_per_atom": -2.233, "structure_is_by_analogy": true}, {"formula": "Sn5(PO4)6", "space_group": "R-3", "share_of_atoms": 0.365, "formation_energy_eV_per_atom": -2.275, "structure_is_by_analogy": true}, {"formula": "Mn2P2O7", "space_group": "C2/m", "share_of_atoms": 0.229, "formation_energy_eV_per_atom": -2.459}, {"formula": "SnO2", "space_group": "P4_2/mnm", "share_of_atoms": 0.031, "formation_energy_eV_per_atom": -1.968, "structure_is_from": "the Materials Project"}], "energy_above_that_mixture_meV_per_atom": 100}, "structure": {"cell": {"a": 5.027, "b": 6.075, "c": 10.253, "beta": 89.97}, "sites": [["Mn", "1a", 0.0213, 0, -0.0004], ["Sn", "1a", 0.3587, 0, 0.4864], ["Sn", "1b", 0.5253, 0.5, 0.0615], ["Sn", "1b", 0.8657, 0.5, 0.5604], ["P", "1a", 0.5523, 0, 0.1876], ["P", "1a", 0.7713, 0, 0.6761], ["P", "1b", 0.0967, 0.5, 0.8861], ["P", "1b", 0.3445, 0.5, 0.3522], ["O", "1a", 0.0462, 0, 0.6095], ["O", "1a", 0.2576, 0, 0.1679], ["O", "1a", 0.6222, 0, 0.3351], ["O", "1a", 0.7992, 0, 0.8209], ["O", "1b", 0.1446, 0.5, 0.7433], ["O", "1b", 0.2606, 0.5, 0.208], ["O", "1b", 0.6413, 0.5, 0.3644], ["O", "1b", 0.7955, 0.5, 0.9175], ["O", "2c", 0.24, 0.3037, 0.9573], ["O", "2c", 0.2113, 0.2967, 0.42], ["O", "2c", 0.5975, 0.192, 0.616], ["O", "2c", 0.6952, 0.2004, 0.1195]], "relaxed_in": "r²SCAN+U (U = 1.7 eV on Mn)", "before_relaxation": {"source": "a calculated one from the Alexandria database", "space_group": "Pm", "cell": {"a": 5.125, "b": 6.193, "c": 10.487, "beta": 90.49}, "sites": [["Mn", "1a", 0, 0, 0], ["Sn", "1a", 0.3743, 0, 0.4847], ["Sn", "1b", 0.5021, 0.5, 0.0621], ["Sn", "1b", 0.884, 0.5, 0.5571], ["P", "1a", 0.5334, 0, 0.1827], ["P", "1a", 0.7933, 0, 0.6708], ["P", "1b", 0.067, 0.5, 0.8914], ["P", "1b", 0.3563, 0.5, 0.3551], ["O", "1a", 0.0689, 0, 0.6099], ["O", "1a", 0.2416, 0, 0.1651], ["O", "1a", 0.6132, 0, 0.3273], ["O", "1a", 0.8119, 0, 0.8138], ["O", "1b", 0.1119, 0.5, 0.7505], ["O", "1b", 0.2606, 0.5, 0.214], ["O", "1b", 0.6497, 0.5, 0.3644], ["O", "1b", 0.7688, 0.5, 0.92], ["O", "2c", 0.2106, 0.3058, 0.9616], ["O", "2c", 0.225, 0.2996, 0.4235], ["O", "2c", 0.6224, 0.1908, 0.6097], ["O", "2c", 0.6743, 0.1974, 0.1145]]}}, "notes_on_the_results": {"notes": ["Through its 6 O, Mn shares an edge with 1 P, and corners with 4 Sn and 4 P. Through their 6 O, Sn1 and Sn3 each share an edge with 1 P, and corners with 4 Sn (Sn–O–Sn 118 to 127°) and 4 P. Through its 6 O, Sn2 shares an edge with 1 P, and corners with 4 Mn and 4 P. Through its 4 O, each P shares edges with 0 to 1 Mn and 0 to 1 Sn, and corners with 0 to 2 Mn and 2 to 4 Sn.", "Occupations of the d shells' natural orbitals, out of 1 for each spin, with U = 1.7 eV on Mn: Mn, majority 1.00 × 3, 0.99 × 2 and minority 0.08, 0.06, 0.02 × 3."]}, "run_times": {"relaxation_and_ground_state": ["The learned potential PET-OMat, first guess at the structure, which DFT may not use (24 atoms): 9 s on 4 vCPUs (Intel Xeon).", "r²SCAN+U single point, 15 runs (spin-polarised): from 9 s (24 atoms, 36 k-points, light settings) to 41 s (48 atoms, 60 k-points) on 16 vCPUs (AMD EPYC), summing to 4.2 min.", "r²SCAN+U single point, 2 runs (24 atoms, 32 k-points, spin-polarised, light settings): 29 to 52 s each on 4 vCPUs.", "r²SCAN+U relaxation (24 atoms, 36 k-points, spin-polarised, 12 steps): 33 s on 16 vCPUs (AMD EPYC).", "r²SCAN+U single point with band energies, 3 runs (48 atoms, spin-polarised): from 22 s (12 k-points, bands at 10 k-points) to 80 s (60 k-points, bands at 48 k-points) on 16 vCPUs (AMD EPYC), summing to 2.5 min.", "r²SCAN+U+SOC single point with band energies (48 atoms, 12 k-points, bands at 10 k-points): 62 s on 16 vCPUs (AMD EPYC).", "Together these used 2.3 vCPU-hours."]}}